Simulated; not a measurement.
{"formula": "CrNbTe5", "space_group": "P2_1/m", "property": "one free layer's structure and bands, and the energy to peel it off the crystal", "method": {"name": "r²SCAN+rVV10", "program": "dft", "known_error": "Layers with moments or a Hubbard U are all but untested against measurement, and in our tests of r²SCAN+rVV10 on others its exfoliation energies lay within the wide scatter of measurements for three crystals and 35% under the one measurement for a fourth, and of gapless layers only graphene has been compared, whose work function it put 0.3 eV too low."}, "notes": ["The layer's values leave out spin–orbit coupling.", "The free layer keeps the order of spins that it has within the crystal, and no other was tried.", "r²SCAN can give a metal moments that the real one lacks, so the layer's may be false, and so may the bands that it has with them.", "The shortest contact between the crystal's layers is Te–Te.", "The layer was relaxed with about 14 Å of vacuum between its images, keeping its symmetry, and wasn't tested for distortions or unstable vibrations. Its cell is converged to about 0.3% by its stress, with any steps made between relaxations in fixed cells.", "The space group and the ground state are the bulk crystal's, as are the sizes of the errors in the later notes, though their warnings about the method hold for the layer too.", "The remaining notes are on the crystal's structure and ground state.", "r²SCAN+rVV10 can give a metal moments that are too large, or that the real one lacks, and can choose the wrong order."], "caution": "The crystal's structure or ground state is in some doubt; see the notes after the results.", "structure": {"free_layer": {"layer_group_in_its_standard_setting": "p2_1/m11", "cell": {"a": 3.725, "b": 22.481, "gamma": 90.0}, "columns": ["element", "x", "y", "height_Å", "moment_within_its_sphere_μB"], "atoms": [["Cr", 0.25, 0.4311, -0.622, 3.07], ["Cr", 0.25, 0.9311, -0.622, -3.07], ["Cr", 0.75, 0.0689, 0.622, -3.07], ["Cr", 0.75, 0.5689, 0.622, 3.07], ["Nb", 0.75, 0.27, -2.112, 0.07], ["Nb", 0.75, 0.77, -2.112, -0.07], ["Nb", 0.25, 0.23, 2.112, -0.07], ["Nb", 0.25, 0.73, 2.112, 0.07], ["Te", 0.25, 0.2923, -4.198, 0.0], ["Te", 0.25, 0.7923, -4.198, 0.0], ["Te", 0.25, 0.1806, -3.088, -0.01], ["Te", 0.25, 0.6806, -3.088, 0.01], ["Te", 0.75, 0.4019, -2.52, -0.1], ["Te", 0.75, 0.9019, -2.52, 0.1], ["Te", 0.25, 0.0482, -1.285, 0.14], ["Te", 0.25, 0.5482, -1.285, -0.14], ["Te", 0.25, 0.313, -0.177, -0.03], ["Te", 0.25, 0.813, -0.177, 0.03], ["Te", 0.75, 0.187, 0.177, 0.03], ["Te", 0.75, 0.687, 0.177, -0.03], ["Te", 0.75, 0.4518, 1.285, -0.14], ["Te", 0.75, 0.9518, 1.285, 0.14], ["Te", 0.25, 0.0981, 2.52, 0.1], ["Te", 0.25, 0.5981, 2.52, -0.1], ["Te", 0.75, 0.3194, 3.088, 0.01], ["Te", 0.75, 0.8194, 3.088, -0.01], ["Te", 0.75, 0.2077, 4.198, 0.0], ["Te", 0.75, 0.7077, 4.198, 0.0]], "relaxed_in": "r²SCAN+rVV10"}, "bulk_crystal": {"cell": {"a": 9.992, "b": 3.766, "c": 11.354, "beta": 115.48}, "sites": [["Cr", "2e", 0.0705, 0.25, 0.388], ["Nb", "2e", 0.7654, 0.25, 0.8723], ["Te", "2e", 0.022, 0.25, 0.1335], ["Te", "2e", 0.1385, 0.25, 0.646], ["Te", "2e", 0.3277, 0.25, 0.9851], ["Te", "2e", 0.4693, 0.25, 0.2544], ["Te", "2e", 0.7236, 0.25, 0.5951]], "relaxed_in": "r²SCAN+rVV10", "starting_structure": "a guess, made by putting other elements into another crystal's structure, and relaxing or resizing it with learned potentials"}}, "values": {"exfoliation_energy_meV_per_Å2": 24.5, "exfoliation_energy_meV_per_atom": 75, "layer_band_gap_eV": 0.0, "layer_work_function_eV": 4.48, "layer_magnetic_order": "antiferromagnetic", "layer_thickness_between_outermost_nuclei_Å": 8.4, "layer_strain_when_freed_percent": {"least": -1.1, "greatest": -1.0}, "layer_spacing_in_the_crystal_Å": 9.02, "shortest_contact_between_layers_Å": 3.6}, "ground_state": {"method": "r²SCAN+rVV10", "program": "dft", "energy_above_hull_meV_per_atom": 3, "magnetic_order": "antiferromagnetic"}, "notes_on_the_results": {"notes": ["The layer's bands touch or nearly do, so in this method any gap is under 0.05 eV.", "The cell given is the layer's magnetic one, with 2 times the area of its chemical cell.", "The remaining notes are on the crystal's structure and ground state.", "The ground state's bands, in r²SCAN+rVV10, touch or overlap only slightly, and that functional can close a real gap."]}, "run_times": {"this_property": ["r²SCAN+rVV10 single point, 5 runs (28 atoms, spin-polarised): from 98 s (45 k-points, cell with vacuum) to 4.5 min (360 k-points) on 16 vCPUs (Intel Xeon), summing to 14 min.", "r²SCAN+rVV10 relaxation in a fixed cell, 4 runs (28 atoms, 45 k-points, spin-polarised, cell with vacuum): from 2.1 min to 3.5 min (both of those: 6 steps) on 16 vCPUs (Intel Xeon), summing to 11 min.", "r²SCAN+rVV10 single point with band energies, 2 runs (28 atoms, 45 k-points, spin-polarised, cell with vacuum): 4.3 min (bands at 64 k-points) and 4.8 min (bands at 23 k-points) on 16 vCPUs (Intel Xeon).", "Together these used 9.1 vCPU-hours."]}}